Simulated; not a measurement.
{"step": "Si2Cl6* → SiCl2SiCl3* + Cl*", "face": "C49-TiSi₂(021)", "about": "Part of a network of reactions for the thermal atomic layer deposition of TiSi2 on itself. The slab was cut from the crystal at rev-vdW-DF2's lattice (a = 3.537, b = 13.585, c = 3.572 Å), and is 8.6 Å thick, with its lowest 56% of atoms held and Si outermost. In rev-vdW-DF2 it had the lowest surface energy, by only 0.1%, of 34 endings of 9 low-index faces that aren't polar, each in its smallest cell, at chemical potentials midway between those of the film's equilibria with its two neighbouring solids. In rev-vdW-DF2's tests of this slab with Cl, CO and an adatom, a finer k-mesh than the energies' moved an energy of adsorption by up to 0.010 eV (0.7%), a wider cell (where the site was the same) by 0.01 eV (0.8%), and more held layers by 0.04 eV (3.3%), where the percentages are of those energies' mean size. By rev-vdW-DF2's static energies this ending would take up more Si even at the film's Si-poor limit, so a lone fragment here binds to a face that would probably be partly covered. The solid TiSi2 of a cycle's reactions is the usual form, against which this one's static energy is -0.015 eV an atom in rev-vdW-DF2. The film is taken to be this form of the crystal, though it may grow in another, or be amorphous.", "method": "Plane-wave PAW DFT in our DFT code. rev-vdW-DF2 made the structures and vibrations, from starts that learned potentials proposed, and r²SCAN+rVV10, optB88-vdW and RPBE are single points on those structures. optB88-vdW is close kin to rev-vdW-DF2, so their agreement shows little, and RPBE has no dispersion, so it binds large fragments too weakly. A star marks what is adsorbed. Each fragment is alone in its cell on a clean face, where a film that grows is crowded and rough. Energies are electronic, with no zero-point energy unless they say so. The slab is Ti30Si60, with its lowest 50 atoms held, in a cell of 1.36 nm² by 27.5 Å, with a dipole correction. Its k-mesh is 2×2 shifted for structures and 3×3 for energies, which are extrapolated from a Gaussian smearing of 0.2 eV. Each energy had a search for lower electronic states. rev-vdW-DF2's also tested for a magnet, and the other methods have spin only where it found one. Wavenumbers are with the slab held still, so by the reduced mass the stretch of a bond to one of its atoms is too low, by up to about half where that atom is much the lighter. Reactants and products are each at their lowest found, and apart, from runs that aren't among those timed here. For a metal complex that any cycle doses, a whole silane, H2, O2, O3 and N2O, that is only among the forms in which it lands from the gas. Free molecules and solids were relaxed in rev-vdW-DF2 too, in cells and meshes of their own, and each method has one cutoff for them and the slab. Atoms count as bonded within 1.22 times the sum of their covalent radii plus 0.1 Å, and hollows of different stacking aren't told apart.", "search": "The learned potential PET-MAD began 18 scans and 40 guesses with the bonds half made, and refined the lowest, which it also tried at 24 other places. Another learned potential climbed from 32 copies of the lowest tops. DFT tried 4 of the lowest paths, and a lower one may exist. Moves between sites and conformers are taken to be faster than the step. One calculator jumped between all these structures, which is the likely cause of any warning on its trajectory's energy.", "known_errors": ["Against 15 barriers of small molecules on Ru, Rh, Ir and NiAl, derived from measurements (three are those of functionals that match molecular beams, one of them RPBE), the mean absolute error was 0.41 eV (46% of the mean size) in rev-vdW-DF2, 0.50 (55%) in r²SCAN+rVV10, 0.35 (39%) in optB88-vdW and 0.16 (18%) in RPBE. On average rev-vdW-DF2 put the 7 from the gas 0.56 eV (77%) too low, the 5 splittings on the surface 0.29 eV (31%) too low and the 3 recombinations 0.28 eV (22%) too high. In rev-vdW-DF2, 29 differences between them of over 0.2 eV (0.87 on average) were 58% off, and 86% had the right sign. So rev-vdW-DF2 missed our pass mark (0.2 eV and 25%, with differences under 50% off and 85% right in sign). RPBE met it. Trends between faces are barely tested. No measured case had a halogen, a precursor or a large ligand, or was on Mo or a silicide.", "A random 162 steps were searched again on PET-MAD alone, about three times as hard and from another seed. In rev-vdW-DF2 its top was over 0.1 eV lower (about 14% of a typical barrier) in 24, and that much higher in 11. Only 10 of the lower ones were converged saddles that lead to the products, and those were at most 0.5 eV lower.", "As a test of the program alone, VASP made r²SCAN+rVV10 single points on the same structures for 1099 steps of smaller fragments without spin. Its barriers differed from our DFT code's by a mean 0.004 eV (0.6% of their mean size), and by at most 0.03."], "outcome": "The top is a saddle that was converged on DFT's forces, with a negative curvature along its mode. DFT relaxations from its two sides gave the structures before and after it. Those could stop at 0.05 eV/Å, so either may be a shelf and no true minimum.", "top_above_the_reactants_eV": {"rev-vdW-DF2": 0.42, "r²SCAN+rVV10": 0.58, "optB88-vdW": 0.5, "RPBE": 0.9, "range": "0.48 eV, 80% of their mean size (0.16 eV without RPBE)"}, "top_above_the_free_molecule_eV": {"rev-vdW-DF2": -0.06, "r²SCAN+rVV10": 0.09, "optB88-vdW": -0.14, "RPBE": 1.29, "range": "1.43 eV, 362% of their mean size (0.23 eV without RPBE)", "signs": "differ"}, "reaction_energy_eV": {"rev-vdW-DF2": -1.21, "r²SCAN+rVV10": -1.3, "optB88-vdW": -1.14, "RPBE": -0.65, "range": "0.65 eV, 60% of their mean size (0.16 eV without RPBE)", "signs": "agree"}, "rates": {"about": "By transition-state theory, at kT/h over the highest in free energy of the top and the two sides, with no tunnelling, diffusion or count of equivalent paths. Where two fragments meet, a constant is per site, and is to be multiplied by both coverages. The adsorbate's atoms vibrate harmonically on a rigid slab, with imaginary modes and those under 50 cm⁻¹ raised to that, which understates the entropy of what is loosely bound.", "°C": [200, 300, 400], "forward": {"rev-vdW-DF2_zero_point_change_to_the_top_eV": -0.03, "rev-vdW-DF2_prefactor_over_the_top_at_300_°C_per_s": "1.7e+12", "log10_rate_constant_per_s": {"rev-vdW-DF2": [8.0, 8.8, 9.3], "r²SCAN+rVV10": [6.3, 7.4, 8.1], "optB88-vdW": [7.2, 8.1, 8.8], "RPBE": [3.0, 4.6, 5.8], "range": [5.0, 4.2, 3.5], "range_without_RPBE": [1.7, 1.4, 1.2]}}, "backward": {"rev-vdW-DF2_zero_point_change_to_the_top_eV": -0.01, "rev-vdW-DF2_prefactor_over_the_top_at_300_°C_per_s": "3.5e+12", "log10_rate_constant_per_s": {"rev-vdW-DF2": [-4.8, -1.7, 0.4], "r²SCAN+rVV10": [-7.4, -3.9, -1.5], "optB88-vdW": [-4.8, -1.8, 0.4], "RPBE": [-3.8, -0.9, 1.1], "range": [3.6, 3.0, 2.6], "range_without_RPBE": [2.6, 2.2, 1.9]}}, "from_the_gas": {"about": "Of an ideal gas that is trapped at every collision, and then either leaves or takes this step, on 15 sites a nm².", "collisions_per_site_and_s_at_10_Pa": [4900.0, 4500.0, 4100.0], "log10_chance_per_collision": {"rev-vdW-DF2": [-4.6, -4.5, -4.4], "r²SCAN+rVV10": [-6.2, -5.8, -5.5], "optB88-vdW": [-3.7, -3.8, -3.8], "RPBE": [-19.0, -16.4, -14.5], "range": [15.3, 12.6, 10.7], "range_without_RPBE": [2.5, 2.0, 1.7]}}}, "in_rev-vdW-DF2": {"apart": {"Si2Cl6*": "no bond to the slab", "Cl*": "Cl to 1 Si and 1 Ti", "SiCl2SiCl3*": "Si to 1 Si"}, "along_the_path": {"before": {"eV_against_the_top_on_the_structures_mesh": -0.4, "parting_Si2–Cl3_Å": 2.05, "bonded": "no bond to the slab"}, "top": {"eV_against_the_top_on_the_structures_mesh": 0.0, "parting_Si2–Cl3_Å": 2.29, "bonded": "Cl to 1 Ti"}, "after": {"eV_against_the_top_on_the_structures_mesh": -1.37, "parting_Si2–Cl3_Å": 4.29, "bonded": "Si to 1 Si; Cl to 1 Si and 1 Ti"}}, "at_the_top": {"bonds_to_the_slab_Å": {"Cl3–Ti(s)": [2.54]}, "own_bonds_Å": {"Cl1–Si2": 2.08, "Si2–Cl3": 2.29, "Si2–Cl4": 2.1, "Si2–Si5": 2.37, "Si5–Cl6": 2.05, "Si5–Cl7": 2.06, "Si5–Cl8": 2.06}, "bader_charge_e": -0.44, "bader_charges_e": {"Cl1": -0.72, "Si2": 1.76, "Cl3": -0.67, "Cl4": -0.71, "Si5": 2.08, "Cl6": -0.71, "Cl7": -0.74, "Cl8": -0.73}, "work_function_eV": {"clean": 4.95, "with_it": 5.27}, "d_band_centre_of_the_bonded_atoms_when_clean_eV": 1.01, "largest_move_of_a_slab_atom_Å": 0.24, "wavenumbers_cm-1": "41i 16 23 36 41 49 67 83 88 111 117 134 150 168 181 202 232 246 357 438 490 529 543 564", "structure_Å": "Cl1 0.00 0.00 2.91; Si2 -2.07 -0.21 2.85; Cl3 -2.68 -1.95 1.48; Cl4 -2.54 -1.35 4.55; Si5 -3.08 1.79 3.61; Cl6 -2.78 2.12 5.61; Cl7 -2.34 3.44 2.61; Cl8 -5.10 1.63 3.25; Ti(s) -2.01 -1.65 -0.95"}}, "notes": ["Si2Cl6* is taken as it lands from the gas, with no full bond from its Si to the slab. A form with one may be much lower, and may be the one in which it lands on another face.", "In RPBE the reactant lies above the free molecule at this structure, so that method's rates here mean little."], "run_times": ["a search for a fragment's poses with the learned potential PET-MAD (98 atoms): 590 s on 16 vCPUs (AMD EPYC).", "a search for a step's saddles with the learned potential PET-MAD (98 atoms): 862 s on 16 vCPUs (Intel Xeon).", "rev-vdW-DF2 search for a saddle and its ends in our DFT code, with the learned potential PET-MAD choosing the steps, 2 runs (98 atoms): 890 to 1,552 s each on 16 vCPUs (Intel Xeon).", "rev-vdW-DF2 relaxation of a slab in our DFT code (90 atoms): 52 s on 16 vCPUs (Intel Xeon).", "rev-vdW-DF2 single point on a slab in our DFT code, with a search for lower electronic states, 3 runs (90 to 98 atoms): 22 to 345 s each on 16 vCPUs (AMD EPYC).", "r²SCAN+rVV10 single point on a slab in our DFT code, with a search for lower electronic states, 2 runs (90 to 98 atoms): 124 to 485 s each on 16 vCPUs (AMD EPYC, Intel Xeon).", "optB88-vdW single point on a slab in our DFT code, with a search for lower electronic states, 2 runs (90 to 98 atoms): 68 to 105 s each on 16 vCPUs (Intel Xeon).", "RPBE single point on a slab in our DFT code, with a search for lower electronic states, 2 runs (90 to 98 atoms): 38 to 59 s each on 16 vCPUs (AMD EPYC, Intel Xeon).", "searches for saddles and their ends with a learned potential, and not DFT (98 atoms): 26 s on one shared H100.", "rev-vdW-DF2 force constants of an adsorbate by finite differences in our DFT code, 2 runs (98 atoms): 385 to 561 s each on 16 vCPUs (AMD EPYC)."]}